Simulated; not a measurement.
{"formula": "C10H6Cl4GaNSe2", "space_group": "P-1", "property": "relaxed structure and formation energy", "method": {"name": "r²SCAN+rVV10", "program": "dft", "known_error": "On molecular and organic crystals with hydrogen in our tests, none with a Hubbard U, it put 14 formation energies 0.1 eV per atom below their measured enthalpies, and made volumes 5% too small, on average. Its competing phases and elements may have used any of our builds. Put on one zero, their energies agreed within 0.13 meV per atom in nine of ten, but about one magnetic run in fifty ended in another state."}, "notes": ["The hull is built from a list of measured and predicted phases of these elements, in the same method. Most of those were relaxed by a learned potential and then loosely by DFT, which in a few left the potential's cell as it was.", "The formation energy leaves out zero-point energy, which matters with so much hydrogen.", "The cohesive energy is relative to free atoms, and not to free molecules.", "An organic compound can lie far above the hull and still keep, since its bonds change only over high barriers.", "The groups are judged by their atoms' distances, and leave out bonds to metals.", "A label such as H1 counts that element's sites, in the structure's order.", "Our list of phases has no other structure of this formula, so none was compared."], "caution": "Some of these results are doubtful; see the notes after them.", "values": {"formation_energy_eV_per_atom": -0.231, "energy_above_hull_meV_per_atom": 221, "cohesive_energy_eV_per_atom": 4.8, "band_gap_eV": 1.24, "gap_is_direct": false, "least_direct_gap_eV": 1.35, "density_g_per_cm3": 2.41, "volume_Å3_per_atom": 14.62, "magnetic_order": "none", "covalent_groups_of_non_metals_per_formula_unit": {"C10H6NSe2": 1}, "dimensions_of_bonding": 0, "is_polar": false, "nearest_neighbours_Å": {"H–C": 1.08, "N–C": 1.33, "C–C": 1.35, "N–Se": 1.76, "C–Se": 1.85, "Ga–Cl": 2.16}, "neighbours": {"N": "1 C at 1.33 Å and 1 Se at 1.76 Å (C–N–Se 119°)", "H1, H2, H3, H4, H5 and H6": "1 C at 1.08 to 1.09 Å", "Ga": "4 Cl at 2.16 to 2.20 Å [GaCl₄ tetrahedron, angles 107 to 115°]", "C1": "2 C at 1.42 and 1.44 Å (121° apart) and 1 Se at 1.85 Å", "C2": "1 N at 1.33 Å and 2 C at 1.44 Å", "C3, C5, C6, C8, C9 and C10": "1 H at 1.08 to 1.09 Å and 2 C at 1.35 to 1.44 Å (C–C–C 120 to 122°)", "C4 and C7": "3 C at 1.40 to 1.43 Å", "Se1": "1 C at 1.85 Å and 1 Se at 2.31 Å (C–Se–Se 90°)", "Se2": "1 N at 1.76 Å and 1 Se at 2.31 Å (N–Se–Se 93°)", "Cl1, Cl2, Cl3 and Cl4": "1 Ga at 2.16 to 2.20 Å"}, "lowest_mixture_of_other_formulas": [{"formula": "NH4GaCl4", "space_group": "I4_1/a", "share_of_atoms": 0.417, "formation_energy_eV_per_atom": -1.019, "structure_is_from": "OQMD"}, {"formula": "C", "share_of_atoms": 0.396}, {"formula": "CH4", "space_group": "I-43m", "share_of_atoms": 0.104, "formation_energy_eV_per_atom": -0.258, "structure_is_from": "the Materials Project"}, {"formula": "Se", "share_of_atoms": 0.083}], "energy_above_that_mixture_meV_per_atom": 221}, "measured": ["Measured at 295 K: a = 7.790 Å, b = 10.009 Å, c = 10.109 Å, α = 100.53°, β = 104.78° and γ = 92.76° (Inorganic Chemistry, 2005; COD 4300864). The relaxed volume is 5.8% smaller. In the measured cell, the relaxed fractional coordinates put every atom but H within 0.17 Å of its measured place, and every H within 0.31 Å. A measured place of H is often rough, above all where it was found with X-rays, which hardly see H and put it too near the atom that it is bonded to.", "Measured: volume 15.53 Å³/atom (295 K, diffraction)."], "structure": {"cell": {"a": 7.485, "b": 9.76, "c": 10.176, "alpha": 100.22, "beta": 104.69, "gamma": 94.38}, "sites": [["N", "2i", 0.0676, 0.3714, 0.4894], ["H", "2i", 0.0676, 0.8969, 0.1907], ["H", "2i", 0.2052, 0.6827, 0.2299], ["H", "2i", 0.2668, 0.326, 0.7233], ["H", "2i", 0.3878, 0.6667, 0.465], ["H", "2i", 0.3953, 0.1047, 0.7549], ["H", "2i", 0.438, 0.8674, 0.6615], ["Ga", "2i", 0.3769, 0.2928, 0.091], ["C", "2i", 0.1037, 0.1359, 0.3874], ["C", "2i", 0.136, 0.2518, 0.503], ["C", "2i", 0.1495, 0.8919, 0.2938], ["C", "2i", 0.1767, 0.0083, 0.4043], ["C", "2i", 0.2251, 0.771, 0.3156], ["C", "2i", 0.2433, 0.2375, 0.6374], ["C", "2i", 0.2823, -0.001, 0.54], ["C", "2i", 0.3125, 0.1155, 0.6538], ["C", "2i", 0.3285, 0.7621, 0.4486], ["C", "2i", 0.3562, 0.874, 0.5589], ["Se", "2i", 0.0384, 0.8359, 0.7804], ["Se", "2i", 0.0691, 0.6122, 0.6741], ["Cl", "2i", 0.1239, 0.3562, 0.974], ["Cl", "2i", 0.3244, 0.0673, 0.0864], ["Cl", "2i", 0.3833, 0.677, 0.9907], ["Cl", "2i", 0.4412, 0.4148, 0.3039]], "relaxed_in": "r²SCAN+rVV10", "before_relaxation": {"source": "a measured one from the Crystallography Open Database", "space_group": "P-1", "cell": {"a": 7.79, "b": 10.009, "c": 10.109, "alpha": 100.53, "beta": 104.78, "gamma": 92.76}, "sites": [["N", "2i", 0.0639, 0.3668, 0.4852], ["H", "2i", 0.0594, 0.8972, 0.2], ["H", "2i", 0.1917, 0.7035, 0.2338], ["H", "2i", 0.2741, 0.3081, 0.7054], ["H", "2i", 0.3678, 0.6887, 0.452], ["H", "2i", 0.3858, 0.1076, 0.7298], ["H", "2i", 0.421, 0.8702, 0.6335], ["Ga", "2i", 0.3747, 0.2948, 0.0939], ["C", "2i", 0.0939, 0.1356, 0.3819], ["C", "2i", 0.131, 0.2497, 0.4963], ["C", "2i", 0.1339, 0.8937, 0.2871], ["C", "2i", 0.1664, 0.0093, 0.3972], ["C", "2i", 0.2107, 0.7779, 0.3077], ["C", "2i", 0.2466, 0.2349, 0.6297], ["C", "2i", 0.2769, 0.0014, 0.5297], ["C", "2i", 0.3135, 0.1159, 0.6436], ["C", "2i", 0.3178, 0.7694, 0.4387], ["C", "2i", 0.3497, 0.8777, 0.5466], ["Se", "2i", 0.0553, 0.8383, 0.7831], ["Se", "2i", 0.0778, 0.6194, 0.6778], ["Cl", "2i", 0.1407, 0.3674, 0.9755], ["Cl", "2i", 0.3188, 0.0776, 0.0846], ["Cl", "2i", 0.3953, 0.6827, 0.9872], ["Cl", "2i", 0.4337, 0.4058, 0.3086]]}}, "notes_on_the_results": {"notes": ["DFT reaches this structure both by itself and after a learned potential has taken the relaxation's first steps. No distortion of lower symmetry was looked for, except any that an order of spins or orbitals brings, so the crystal may be unstable against one.", "Its volume ends 6% smaller than in the measured structure from which it began. The calculation leaves out thermal and zero-point expansion.", "The strongest bonds, judged by their lengths, form separate C₁₀H₆NSe₂ and GaCl₄ groups, and the shortest contact between those is H–Cl at 2.66 Å. Between atoms other than H it is N–Se at 2.73 Å.", "The formation energy is relative to N₂ molecules, H₂ molecules, α-Ga, graphite, trigonal Se and Cl₂ molecules.", "No moments survive from a start with parallel spins.", "The band gap is indirect, from Γ to the zone-boundary point k = (0.5, 0.5, −0.5). The least direct gap lies at the zone-boundary point k = (0, 0.5, −0.5). Here k is in the reciprocal axes of the conventional cell.", "In our tests on crystals of molecules, so narrow a gap in r²SCAN+rVV10 was typically 25 to 40% narrower than HSE06's, which may itself be too narrow."]}, "run_times": {"relaxation_and_ground_state": ["The learned potential PET-MAD, first guess at the structure, which DFT may not use (48 atoms): 22 s on 4 vCPUs (Intel Xeon).", "r²SCAN+rVV10 single point, 2 runs (48 atoms, 18 k-points, spin-polarised): 13 to 19 s each on 16 vCPUs (AMD EPYC).", "r²SCAN+rVV10 relaxation, 4 runs (48 atoms): from 15 s (18 k-points, 2 steps) to 79 s (18 k-points, 14 steps) on 16 vCPUs, summing to 2.4 min.", "r²SCAN+rVV10 single point with band energies, 3 runs (48 atoms, 18 k-points): from 14 s (bands at 52 k-points) to 27 s (bands at 77 k-points) on 16 vCPUs, summing to 62 s.", "Together these used 64 vCPU-minutes."]}}